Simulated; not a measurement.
{"formula": "Fe2CoIr3", "space_group": "Cmmm", "property": "relaxed structure and formation energy", "method": {"name": "r²SCAN", "program": "dft", "known_error": "On magnetic metals in our tests, it missed measured formation enthalpies by 0.08 eV per atom and volumes by 2% on average. Its competing phases and elements may have used any of our builds. Put on one zero, their energies agreed within 0.13 meV per atom in nine of ten, but about one magnetic run in fifty ended in another state."}, "notes": ["A learned potential took the relaxation's first steps, and DFT finished it. No distortion of lower symmetry was looked for, except any that an order of spins or orbitals brings, so the crystal may be unstable against one.", "The values with spin–orbit coupling rest on a further run, with no atom moved and the spins started along c. All the others leave it out.", "The hull is built from a list of measured and predicted phases of these elements, in the same method. Most of those were relaxed by a learned potential and then loosely by DFT, which in a few left the potential's cell as it was.", "In our tests the cohesive energies of 22 transition metals missed by 0.4 eV per atom on average, and a compound carries its elements' errors in proportion.", "The states at the Fermi level are averaged over about 0.1 eV.", "A label such as Fe1 counts that element's sites, in the structure's order.", "The formation energy is relative to ferromagnetic bcc Fe, ferromagnetic fcc Co (lower in r²SCAN than its usual form) and fcc Ir.", "Our list of phases has no other structure of this formula, so none was compared.", "r²SCAN puts the magnetic metals Cr, Fe and Co too low in energy beside many of their compounds, so one that has been made can seem unstable, most of all where that element is among its competing phases. In our tests, the formation energies of CoSb, Co₂P, Zr₂Co, HfCo₂, FeGe, FeSi and Cr₃Si lay about 0.1 to 0.2 eV per atom above measured ones, but those of Pt's alloys with Cr or Fe (CrPt₃, FePt, FePt₃ and Fe₃Pt) lay about as far below.", "r²SCAN can give a metal moments that are too large, or that the real one lacks, and can choose the wrong order."], "caution": "Some of these results are doubtful; see the notes after them.", "values": {"formation_energy_eV_per_atom": -0.07, "energy_above_hull_meV_per_atom": 79, "cohesive_energy_eV_per_atom": 5.97, "band_gap_eV": 0.0, "states_at_fermi_level_per_eV_per_atom": 0.4, "unenhanced_sommerfeld_coefficient_mJ_per_K2_per_mol_of_atoms": 0.95, "density_g_per_cm3": 15.65, "volume_Å3_per_atom": 13.22, "magnetic_order": "antiferromagnetic", "kind_of_order_is_decided_in_this_method": true, "net_moment_μB_per_formula_unit": 0.0, "formation_energy_with_spin_orbit_eV_per_atom": -0.06, "band_gap_with_spin_orbit_eV": 0.0, "states_at_fermi_level_with_spin_orbit_per_eV_per_atom": 0.43, "dimensions_of_bonding": 3, "is_polar": false, "nearest_neighbours_Å": {"Co–Ir": 2.57, "Fe–Ir": 2.58}, "neighbours": {"Fe1": "8 Ir (4 at 2.58 and 4 at 2.59 Å) and 6 Fe (2 at 2.96 and 4 at 2.99 Å)", "Fe2": "8 Ir at 2.58 Å, 2 Fe at 2.96 Å and 4 Co at 2.99 Å", "Fe3": "8 Ir at 2.58 Å, 2 Co at 2.96 Å and 4 Fe at 2.99 Å", "Co": "8 Ir (2 at 2.57 and 6 at 2.58 Å), 4 Fe (2 at 2.96 and 2 at 2.99 Å) and 2 Co at 2.99 Å", "Ir1": "6 Fe at 2.58 Å, 2 Co at 2.58 Å and 6 Ir (1 at 2.95, 1 at 2.97 and 4 at 2.99 Å)", "Ir2": "3 Co (1 at 2.57 and 2 at 2.58 Å), 5 Fe (4 at 2.58 and 1 at 2.59 Å) and 6 Ir at 2.94 to 2.99 Å"}, "lowest_mixture_of_other_formulas": [{"formula": "FeIr7", "space_group": "Fm-3m", "share_of_atoms": 0.444, "formation_energy_eV_per_atom": -0.071, "structure_is_from": "Alexandria"}, {"formula": "FeCo", "space_group": "Pm-3m", "share_of_atoms": 0.333, "formation_energy_eV_per_atom": -0.219, "structure_is_from": "the Materials Project"}, {"formula": "FeIr", "space_group": "Pm-3m", "share_of_atoms": 0.222, "formation_energy_eV_per_atom": -0.2, "structure_is_by_analogy": true}], "energy_above_that_mixture_meV_per_atom": 79}, "structure": {"cell": {"a": 4.228, "b": 12.681, "c": 5.915}, "sites": [["Fe", "2a", 0, 0, 0], ["Fe", "2d", 0, 0, 0.5], ["Fe", "4i", 0, 0.3335, 0], ["Co", "4j", 0, 0.3331, 0.5], ["Ir", "4l", 0, 0.5, 0.2506], ["Ir", "8n", 0, 0.167, 0.2513]], "relaxed_in": "r²SCAN", "before_relaxation": {"source": "a calculated one from the Alexandria database", "space_group": "Cmmm", "cell": {"a": 3.793, "b": 11.392, "c": 7.224}, "sites": [["Fe", "2a", 0, 0, 0], ["Fe", "2d", 0, 0, 0.5], ["Fe", "4i", 0, 0.3365, 0], ["Co", "4j", 0, 0.3284, 0.5], ["Ir", "4l", 0, 0.5, 0.253], ["Ir", "8n", 0, 0.1667, 0.251]]}}, "notes_on_the_results": {"notes": ["The crystal's relaxation moved far from the starting structure."]}, "run_times": {"relaxation_and_ground_state": ["The learned potential PET-OMat, first guess at the structure, which DFT may not use (12 atoms): 11 s on 4 vCPUs (AMD EPYC).", "r²SCAN single point, 2 runs (12 atoms): 11 s (270 k-points, light settings) and 14 s (72 k-points, spin-polarised) on 4 vCPUs (Intel Xeon).", "r²SCAN single point, 55 runs (spin-polarised): from 7 s (12 atoms, 270 k-points, light settings) to 4.1 min (24 atoms, 192 k-points, light settings) on 16 vCPUs, summing to 35 min.", "r²SCAN relaxation, 6 runs (spin-polarised): from 22 s (12 atoms, 216 k-points, 4 steps) to 63 s (24 atoms, 120 k-points, 11 steps) on 16 vCPUs, summing to 4.2 min.", "r²SCAN single point, 2 runs (12 atoms, 270 k-points, spin-polarised, light settings): 16 to 89 s each on 16 vCPUs.", "r²SCAN single point with band energies (24 atoms, 270 k-points, bands at 150 k-points, spin-polarised): 4.5 min on 16 vCPUs (Intel Xeon).", "r²SCAN single point with density of states (24 atoms, 64 k-points, 512-point k-mesh for the density of states, spin-polarised): 39 s on 16 vCPUs (Intel Xeon).", "r²SCAN+SOC single point with density of states (24 atoms, 64 k-points, 512-point k-mesh for the density of states): 2.4 min on 16 vCPUs (AMD EPYC).", "Together these used 13 vCPU-hours."]}}